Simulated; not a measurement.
{"series": "On InF₃(01-12), a compound of Si hands one Cl to one In atom, and leaves with one of the surface's halogen atoms", "what_changes": "the ligands that stay", "about": "These values are gathered from the members' own records, and the series may have further members that aren't given here. A pair of members is compared in the methods that have both. The methods disagree on it if two put it in opposite orders, each by more than any stated margin, and it's otherwise too close to tell if one is within that margin. Signs are counted likewise. A percentage is null where the mean size is within the margin. Agreement between methods doesn't show that they're right.", "quantities": [{"quantity": "the barrier from the lowest earlier minimum on the surface to the saddle, in eV", "methods_and_checks": ["A model of a step in thermal atomic layer etching. Materials and reagents are varied systematically, so this pair needn't be a known or workable etch. A star marks what is bound to the surface. Each gas is the one written molecule, though some would condense or form dimers, as those of Al and Ga do strongly. Plane-wave PAW DFT on slabs in the DFT code, with no zero-point terms. A learned potential proposed the structures, r²SCAN+rVV10 converged them, and any other method is a single point on those. This sort missed our check against the temperatures at which chlorosilanes begin to exchange Cl for F on fluoride powders, which tests only an order. Over 14 cases, the path's highest point over the free reagent in r²SCAN+rVV10 put 16 of 22 like pairs (73%) in the measured order, where the mark was 75% and chance gives 50%. No other reagent or sort of surface was tested. Si(CH₃)₄, which doesn't react, lay above SiCl₄ on 5 of the 5 fluorides that have both values, where the mark was 5 of 6. No single step's measured barrier was found. RPBE has no dispersion term, so can put a state that dispersion binds, as it does a large adsorbed molecule, far too high. The methods' agreement is therefore also counted without it. A search with twice the effort and another seed led DFT to a highest saddle or a product over 0.1 eV lower in 8 of 28 repeated cases (by up to 1.19 eV), and to another sort of outcome in 3. On bare oxides alone, it found a lower one in 4 of 7. "], "members": [{"member": "SiCl(CH₃)₃", "note": "F* + SiCl(CH₃)₃ → Cl* + SiF(CH₃)₃. Si goes to a bridging F of the same In atom.", "r²SCAN+rVV10": 0.29, "HSE06-D3(BJ)": 0.26, "rev-vdW-DF2": 0.26, "RPBE": 0.42, "ωB97M-V": 0.28}, {"member": "SiCl₂(CH₃)₂", "note": "F* + SiCl₂(CH₃)₂ → Cl* + SiFCl(CH₃)₂. Si goes to a bridging F of the same In atom. The Si–F bond forms before the path's start. A rough scan in DFT found no higher saddle on the way into that adduct.", "r²SCAN+rVV10": 0.24, "HSE06-D3(BJ)": 0.19, "rev-vdW-DF2": 0.17, "RPBE": 0.26, "ωB97M-V": 0.24}, {"member": "SiCl₃(CH₃)", "note": "F* + SiCl₃(CH₃) → Cl* + SiFCl₂(CH₃). Si goes to a bridging F of the same In atom.", "r²SCAN+rVV10": 0.35, "HSE06-D3(BJ)": 0.34, "rev-vdW-DF2": 0.31, "RPBE": 0.41, "ωB97M-V": 0.34}, {"member": "SiCl₄", "note": "F* + SiCl₄ → Cl* + SiFCl₃. Si goes to a bridging F of the same In atom.", "r²SCAN+rVV10": 0.34, "HSE06-D3(BJ)": 0.37, "rev-vdW-DF2": 0.34, "RPBE": 0.54, "ωB97M-V": 0.33}, {"member": "SiHCl(CH₃)₂", "note": "F* + SiHCl(CH₃)₂ → Cl* + SiHF(CH₃)₂. Si goes to a bridging F of the same In atom.", "r²SCAN+rVV10": 0.25, "HSE06-D3(BJ)": 0.23, "rev-vdW-DF2": 0.21, "RPBE": 0.29, "ωB97M-V": 0.21}], "agreement": {"margin": 0.03, "all methods but RPBE": {"on_each_member's_sign": {"agree": 5, "disagree": 0}, "on_each_pair's_order": {"agree": 7, "disagree": 0, "too_close_to_tell": 3}}, "all methods": {"on_each_member's_sign": {"agree": 5, "disagree": 0}, "on_each_pair's_order": {"agree": 6, "disagree": 0, "too_close_to_tell": 4}}, "HSE06-D3(BJ) against r²SCAN+rVV10": {"on_each_member's_sign": {"agree": 5, "disagree": 0}, "on_each_pair's_order": {"agree": 7, "disagree": 0, "too_close_to_tell": 3}, "mean_difference": -0.016, "mean_absolute_difference_as_percent_of_the_mean_size": 9.5, "mean_absolute_difference_in_changes_between_members_as_percent_of_their_mean_size": 58.1}, "rev-vdW-DF2 against r²SCAN+rVV10": {"on_each_member's_sign": {"agree": 5, "disagree": 0}, "on_each_pair's_order": {"agree": 8, "disagree": 0, "too_close_to_tell": 2}, "mean_difference": -0.036, "mean_absolute_difference_as_percent_of_the_mean_size": 12.2, "mean_absolute_difference_in_changes_between_members_as_percent_of_their_mean_size": 48.4}, "ωB97M-V against r²SCAN+rVV10": {"on_each_member's_sign": {"agree": 5, "disagree": 0}, "on_each_pair's_order": {"agree": 8, "disagree": 0, "too_close_to_tell": 2}, "mean_difference": -0.014, "mean_absolute_difference_as_percent_of_the_mean_size": 4.8, "mean_absolute_difference_in_changes_between_members_as_percent_of_their_mean_size": 25.8}, "RPBE against r²SCAN+rVV10": {"on_each_member's_sign": {"agree": 5, "disagree": 0}, "on_each_pair's_order": {"agree": 7, "disagree": 0, "too_close_to_tell": 3}, "mean_difference": 0.09, "mean_absolute_difference_as_percent_of_the_mean_size": 30.6, "mean_absolute_difference_in_changes_between_members_as_percent_of_their_mean_size": 145.2}}}, {"quantity": "the largest rise on the whole way from the reactants to the products, any desorption included, in eV", "methods_and_checks": ["A model of a step in thermal atomic layer etching. Materials and reagents are varied systematically, so this pair needn't be a known or workable etch. A star marks what is bound to the surface. Each gas is the one written molecule, though some would condense or form dimers, as those of Al and Ga do strongly. Plane-wave PAW DFT on slabs in the DFT code, with no zero-point terms. A learned potential proposed the structures, r²SCAN+rVV10 converged them, and any other method is a single point on those. This sort missed our check against the temperatures at which chlorosilanes begin to exchange Cl for F on fluoride powders, which tests only an order. Over 14 cases, the path's highest point over the free reagent in r²SCAN+rVV10 put 16 of 22 like pairs (73%) in the measured order, where the mark was 75% and chance gives 50%. No other reagent or sort of surface was tested. Si(CH₃)₄, which doesn't react, lay above SiCl₄ on 5 of the 5 fluorides that have both values, where the mark was 5 of 6. No single step's measured barrier was found. RPBE has no dispersion term, so can put a state that dispersion binds, as it does a large adsorbed molecule, far too high. The methods' agreement is therefore also counted without it. A search with twice the effort and another seed led DFT to a highest saddle or a product over 0.1 eV lower in 8 of 28 repeated cases (by up to 1.19 eV), and to another sort of outcome in 3. On bare oxides alone, it found a lower one in 4 of 7. "], "members": [{"member": "SiCl(CH₃)₃", "note": "F* + SiCl(CH₃)₃ → Cl* + SiF(CH₃)₃. Si goes to a bridging F of the same In atom. In r²SCAN+rVV10 it is the leaving molecule's desorption (with any later settling of the surface), after the exchange, from the most strongly bound state that a separate search found, into which no path was calculated. Along the path alone it's 0.58 eV.", "r²SCAN+rVV10": 0.73, "HSE06-D3(BJ)": 0.65, "rev-vdW-DF2": 0.54, "RPBE": 0.75, "ωB97M-V": 0.7}, {"member": "SiCl₂(CH₃)₂", "note": "F* + SiCl₂(CH₃)₂ → Cl* + SiFCl(CH₃)₂. Si goes to a bridging F of the same In atom. The Si–F bond forms before the path's start. A rough scan in DFT found no higher saddle on the way into that adduct. In r²SCAN+rVV10 it is the leaving molecule's desorption (with any later settling of the surface), after the exchange, from the most strongly bound state that a separate search found, into which no path was calculated. Along the path alone it's 0.44 eV.", "r²SCAN+rVV10": 0.67, "HSE06-D3(BJ)": 0.6, "rev-vdW-DF2": 0.48, "RPBE": 0.62, "ωB97M-V": 0.64}, {"member": "SiCl₃(CH₃)", "note": "F* + SiCl₃(CH₃) → Cl* + SiFCl₂(CH₃). Si goes to a bridging F of the same In atom. In r²SCAN+rVV10 it is the leaving molecule's desorption (with any later settling of the surface), after the exchange, from the most strongly bound state that a separate search found, into which no path was calculated. Along the path alone it's 0.35 eV.", "r²SCAN+rVV10": 0.62, "HSE06-D3(BJ)": 0.53, "rev-vdW-DF2": 0.42, "RPBE": 0.81, "ωB97M-V": 0.59}, {"member": "SiCl₄", "note": "F* + SiCl₄ → Cl* + SiFCl₃. Si goes to a bridging F of the same In atom. In r²SCAN+rVV10 it is the leaving molecule's desorption (with any later settling of the surface), after the exchange, from the most strongly bound state that a separate search found, into which no path was calculated. Along the path alone it's 0.34 eV.", "r²SCAN+rVV10": 0.44, "HSE06-D3(BJ)": 0.44, "rev-vdW-DF2": 0.34, "RPBE": 0.91, "ωB97M-V": 0.43}, {"member": "SiHCl(CH₃)₂", "note": "F* + SiHCl(CH₃)₂ → Cl* + SiHF(CH₃)₂. Si goes to a bridging F of the same In atom. In r²SCAN+rVV10 it is the leaving molecule's desorption (with any later settling of the surface), after the exchange, from the most strongly bound state that a separate search found, into which no path was calculated. Along the path alone it's 0.49 eV.", "r²SCAN+rVV10": 0.61, "HSE06-D3(BJ)": 0.52, "rev-vdW-DF2": 0.43, "RPBE": 0.57, "ωB97M-V": 0.57}], "agreement": {"margin": 0.03, "all methods but RPBE": {"on_each_member's_sign": {"agree": 5, "disagree": 0}, "on_each_pair's_order": {"agree": 9, "disagree": 0, "too_close_to_tell": 1}}, "all methods": {"on_each_member's_sign": {"agree": 5, "disagree": 0}, "on_each_pair's_order": {"agree": 3, "disagree": 6, "too_close_to_tell": 1}}, "HSE06-D3(BJ) against r²SCAN+rVV10": {"on_each_member's_sign": {"agree": 5, "disagree": 0}, "on_each_pair's_order": {"agree": 9, "disagree": 0, "too_close_to_tell": 1}, "mean_difference": -0.066, "mean_absolute_difference_as_percent_of_the_mean_size": 10.7, "mean_absolute_difference_in_changes_between_members_as_percent_of_their_mean_size": 31.2}, "rev-vdW-DF2 against r²SCAN+rVV10": {"on_each_member's_sign": {"agree": 5, "disagree": 0}, "on_each_pair's_order": {"agree": 9, "disagree": 0, "too_close_to_tell": 1}, "mean_difference": -0.172, "mean_absolute_difference_as_percent_of_the_mean_size": 28.0, "mean_absolute_difference_in_changes_between_members_as_percent_of_their_mean_size": 32.8}, "ωB97M-V against r²SCAN+rVV10": {"on_each_member's_sign": {"agree": 5, "disagree": 0}, "on_each_pair's_order": {"agree": 9, "disagree": 0, "too_close_to_tell": 1}, "mean_difference": -0.028, "mean_absolute_difference_as_percent_of_the_mean_size": 4.6, "mean_absolute_difference_in_changes_between_members_as_percent_of_their_mean_size": 9.4}, "RPBE against r²SCAN+rVV10": {"on_each_member's_sign": {"agree": 5, "disagree": 0}, "on_each_pair's_order": {"agree": 3, "disagree": 6, "too_close_to_tell": 1}, "mean_difference": 0.118, "mean_absolute_difference_as_percent_of_the_mean_size": 25.1, "mean_absolute_difference_in_changes_between_members_as_percent_of_their_mean_size": 198.4}}}, {"quantity": "the saddle's energy from the gas, in eV", "methods_and_checks": ["A model of a step in thermal atomic layer etching. Materials and reagents are varied systematically, so this pair needn't be a known or workable etch. A star marks what is bound to the surface. Each gas is the one written molecule, though some would condense or form dimers, as those of Al and Ga do strongly. Plane-wave PAW DFT on slabs in the DFT code, with no zero-point terms. A learned potential proposed the structures, r²SCAN+rVV10 converged them, and any other method is a single point on those. This sort missed our check against the temperatures at which chlorosilanes begin to exchange Cl for F on fluoride powders, which tests only an order. Over 14 cases, the path's highest point over the free reagent in r²SCAN+rVV10 put 16 of 22 like pairs (73%) in the measured order, where the mark was 75% and chance gives 50%. No other reagent or sort of surface was tested. Si(CH₃)₄, which doesn't react, lay above SiCl₄ on 5 of the 5 fluorides that have both values, where the mark was 5 of 6. No single step's measured barrier was found. RPBE has no dispersion term, so can put a state that dispersion binds, as it does a large adsorbed molecule, far too high. The methods' agreement is therefore also counted without it. A search with twice the effort and another seed led DFT to a highest saddle or a product over 0.1 eV lower in 8 of 28 repeated cases (by up to 1.19 eV), and to another sort of outcome in 3. On bare oxides alone, it found a lower one in 4 of 7. "], "members": [{"member": "SiCl(CH₃)₃", "note": "F* + SiCl(CH₃)₃ → Cl* + SiF(CH₃)₃. Si goes to a bridging F of the same In atom.", "r²SCAN+rVV10": -0.2, "HSE06-D3(BJ)": -0.18, "rev-vdW-DF2": -0.12, "RPBE": 0.75, "ωB97M-V": -0.18}, {"member": "SiCl₂(CH₃)₂", "note": "F* + SiCl₂(CH₃)₂ → Cl* + SiFCl(CH₃)₂. Si goes to a bridging F of the same In atom. The Si–F bond forms before the path's start. A rough scan in DFT found no higher saddle on the way into that adduct.", "r²SCAN+rVV10": -0.28, "HSE06-D3(BJ)": -0.3, "rev-vdW-DF2": -0.21, "RPBE": 0.62, "ωB97M-V": -0.26}, {"member": "SiCl₃(CH₃)", "note": "F* + SiCl₃(CH₃) → Cl* + SiFCl₂(CH₃). Si goes to a bridging F of the same In atom.", "r²SCAN+rVV10": -0.22, "HSE06-D3(BJ)": -0.19, "rev-vdW-DF2": -0.1, "RPBE": 0.81, "ωB97M-V": -0.21}, {"member": "SiCl₄", "note": "F* + SiCl₄ → Cl* + SiFCl₃. Si goes to a bridging F of the same In atom.", "r²SCAN+rVV10": -0.13, "HSE06-D3(BJ)": -0.1, "rev-vdW-DF2": 0.0, "RPBE": 0.91, "ωB97M-V": -0.12}, {"member": "SiHCl(CH₃)₂", "note": "F* + SiHCl(CH₃)₂ → Cl* + SiHF(CH₃)₂. Si goes to a bridging F of the same In atom.", "r²SCAN+rVV10": -0.28, "HSE06-D3(BJ)": -0.28, "rev-vdW-DF2": -0.21, "RPBE": 0.57, "ωB97M-V": -0.25}], "agreement": {"margin": 0.03, "all methods but RPBE": {"on_each_member's_sign": {"agree": 4, "disagree": 0, "too_close_to_tell": 1}, "on_each_pair's_order": {"agree": 8, "disagree": 0, "too_close_to_tell": 2}}, "all methods": {"on_each_member's_sign": {"agree": 0, "disagree": 5}, "on_each_pair's_order": {"agree": 8, "disagree": 0, "too_close_to_tell": 2}}, "HSE06-D3(BJ) against r²SCAN+rVV10": {"on_each_member's_sign": {"agree": 5, "disagree": 0}, "on_each_pair's_order": {"agree": 8, "disagree": 0, "too_close_to_tell": 2}, "mean_difference": 0.012, "mean_absolute_difference_as_percent_of_the_mean_size": 9.0, "mean_absolute_difference_in_changes_between_members_as_percent_of_their_mean_size": 34.2}, "rev-vdW-DF2 against r²SCAN+rVV10": {"on_each_member's_sign": {"agree": 4, "disagree": 0, "too_close_to_tell": 1}, "on_each_pair's_order": {"agree": 8, "disagree": 0, "too_close_to_tell": 2}, "mean_difference": 0.094, "mean_absolute_difference_as_percent_of_the_mean_size": 42.3, "mean_absolute_difference_in_changes_between_members_as_percent_of_their_mean_size": 44.7}, "ωB97M-V against r²SCAN+rVV10": {"on_each_member's_sign": {"agree": 5, "disagree": 0}, "on_each_pair's_order": {"agree": 8, "disagree": 0, "too_close_to_tell": 2}, "mean_difference": 0.018, "mean_absolute_difference_as_percent_of_the_mean_size": 8.1, "mean_absolute_difference_in_changes_between_members_as_percent_of_their_mean_size": 13.2}, "RPBE against r²SCAN+rVV10": {"on_each_member's_sign": {"agree": 0, "disagree": 5}, "on_each_pair's_order": {"agree": 8, "disagree": 0, "too_close_to_tell": 2}, "mean_difference": 0.954, "mean_absolute_difference_as_percent_of_the_mean_size": 429.7, "mean_absolute_difference_in_changes_between_members_as_percent_of_their_mean_size": 134.2}}}, {"quantity": "the adsorption energy, in eV", "methods_and_checks": ["A model of a step in thermal atomic layer etching. Materials and reagents are varied systematically, so this pair needn't be a known or workable etch. A star marks what is bound to the surface. Each gas is the one written molecule, though some would condense or form dimers, as those of Al and Ga do strongly. Plane-wave PAW DFT on slabs in the DFT code, with no zero-point terms. A learned potential proposed the structures, r²SCAN+rVV10 converged them, and any other method is a single point on those. This sort missed our check against the temperatures at which chlorosilanes begin to exchange Cl for F on fluoride powders, which tests only an order. Over 14 cases, the path's highest point over the free reagent in r²SCAN+rVV10 put 16 of 22 like pairs (73%) in the measured order, where the mark was 75% and chance gives 50%. No other reagent or sort of surface was tested. Si(CH₃)₄, which doesn't react, lay above SiCl₄ on 5 of the 5 fluorides that have both values, where the mark was 5 of 6. No single step's measured barrier was found. RPBE has no dispersion term, so can put a state that dispersion binds, as it does a large adsorbed molecule, far too high. The methods' agreement is therefore also counted without it. A search with twice the effort and another seed led DFT to a highest saddle or a product over 0.1 eV lower in 8 of 28 repeated cases (by up to 1.19 eV), and to another sort of outcome in 3. On bare oxides alone, it found a lower one in 4 of 7. "], "members": [{"member": "SiCl(CH₃)₃", "note": "F* + SiCl(CH₃)₃ → Cl* + SiF(CH₃)₃.", "r²SCAN+rVV10": -0.48, "HSE06-D3(BJ)": -0.44, "rev-vdW-DF2": -0.37, "RPBE": 0.33, "ωB97M-V": -0.46}, {"member": "SiCl₂(CH₃)₂", "note": "F* + SiCl₂(CH₃)₂ → Cl* + SiFCl(CH₃)₂.", "r²SCAN+rVV10": -0.52, "HSE06-D3(BJ)": -0.49, "rev-vdW-DF2": -0.38, "RPBE": 0.37, "ωB97M-V": -0.5}, {"member": "SiCl₃(CH₃)", "note": "F* + SiCl₃(CH₃) → Cl* + SiFCl₂(CH₃).", "r²SCAN+rVV10": -0.57, "HSE06-D3(BJ)": -0.53, "rev-vdW-DF2": -0.41, "RPBE": 0.4, "ωB97M-V": -0.55}, {"member": "SiCl₄", "note": "F* + SiCl₄ → Cl* + SiFCl₃.", "r²SCAN+rVV10": -0.47, "HSE06-D3(BJ)": -0.47, "rev-vdW-DF2": -0.34, "RPBE": 0.37, "ωB97M-V": -0.46}, {"member": "SiHCl(CH₃)₂", "note": "F* + SiHCl(CH₃)₂ → Cl* + SiHF(CH₃)₂.", "r²SCAN+rVV10": -0.53, "HSE06-D3(BJ)": -0.51, "rev-vdW-DF2": -0.42, "RPBE": 0.28, "ωB97M-V": -0.47}], "agreement": {"margin": 0.03, "all methods but RPBE": {"on_each_member's_sign": {"agree": 5, "disagree": 0}, "on_each_pair's_order": {"agree": 2, "disagree": 0, "too_close_to_tell": 8}}, "all methods": {"on_each_member's_sign": {"agree": 0, "disagree": 5}, "on_each_pair's_order": {"agree": 0, "disagree": 3, "too_close_to_tell": 7}}, "HSE06-D3(BJ) against r²SCAN+rVV10": {"on_each_member's_sign": {"agree": 5, "disagree": 0}, "on_each_pair's_order": {"agree": 6, "disagree": 0, "too_close_to_tell": 4}, "mean_difference": 0.026, "mean_absolute_difference_as_percent_of_the_mean_size": 5.1, "mean_absolute_difference_in_changes_between_members_as_percent_of_their_mean_size": 40.0}, "rev-vdW-DF2 against r²SCAN+rVV10": {"on_each_member's_sign": {"agree": 5, "disagree": 0}, "on_each_pair's_order": {"agree": 5, "disagree": 0, "too_close_to_tell": 5}, "mean_difference": 0.13, "mean_absolute_difference_as_percent_of_the_mean_size": 25.3, "mean_absolute_difference_in_changes_between_members_as_percent_of_their_mean_size": 52.0}, "ωB97M-V against r²SCAN+rVV10": {"on_each_member's_sign": {"agree": 5, "disagree": 0}, "on_each_pair's_order": {"agree": 6, "disagree": 0, "too_close_to_tell": 4}, "mean_difference": 0.026, "mean_absolute_difference_as_percent_of_the_mean_size": 5.1, "mean_absolute_difference_in_changes_between_members_as_percent_of_their_mean_size": 40.0}, "RPBE against r²SCAN+rVV10": {"on_each_member's_sign": {"agree": 0, "disagree": 5}, "on_each_pair's_order": {"agree": 2, "disagree": 3, "too_close_to_tell": 5}, "mean_difference": 0.864, "mean_absolute_difference_as_percent_of_the_mean_size": 168.1, "mean_absolute_difference_in_changes_between_members_as_percent_of_their_mean_size": 160.0}}}, {"quantity": "the reaction energy, in eV", "methods_and_checks": ["A model of a step in thermal atomic layer etching. Materials and reagents are varied systematically, so this pair needn't be a known or workable etch. A star marks what is bound to the surface. Each gas is the one written molecule, though some would condense or form dimers, as those of Al and Ga do strongly. Plane-wave PAW DFT on slabs in the DFT code, with no zero-point terms. A learned potential proposed the structures, r²SCAN+rVV10 converged them, and any other method is a single point on those. This sort missed our check against the temperatures at which chlorosilanes begin to exchange Cl for F on fluoride powders, which tests only an order. Over 14 cases, the path's highest point over the free reagent in r²SCAN+rVV10 put 16 of 22 like pairs (73%) in the measured order, where the mark was 75% and chance gives 50%. No other reagent or sort of surface was tested. Si(CH₃)₄, which doesn't react, lay above SiCl₄ on 5 of the 5 fluorides that have both values, where the mark was 5 of 6. No single step's measured barrier was found. RPBE has no dispersion term, so can put a state that dispersion binds, as it does a large adsorbed molecule, far too high. The methods' agreement is therefore also counted without it. A search with twice the effort and another seed led DFT to a highest saddle or a product over 0.1 eV lower in 8 of 28 repeated cases (by up to 1.19 eV), and to another sort of outcome in 3. On bare oxides alone, it found a lower one in 4 of 7. "], "members": [{"member": "SiCl(CH₃)₃", "note": "F* + SiCl(CH₃)₃ → Cl* + SiF(CH₃)₃.", "r²SCAN+rVV10": -0.71, "HSE06-D3(BJ)": -0.74, "rev-vdW-DF2": -0.71, "RPBE": -0.56, "ωB97M-V": -0.71}, {"member": "SiCl₂(CH₃)₂", "note": "F* + SiCl₂(CH₃)₂ → Cl* + SiFCl(CH₃)₂.", "r²SCAN+rVV10": -0.79, "HSE06-D3(BJ)": -0.81, "rev-vdW-DF2": -0.77, "RPBE": -0.62, "ωB97M-V": -0.79}, {"member": "SiCl₃(CH₃)", "note": "F* + SiCl₃(CH₃) → Cl* + SiFCl₂(CH₃).", "r²SCAN+rVV10": -0.84, "HSE06-D3(BJ)": -0.86, "rev-vdW-DF2": -0.81, "RPBE": -0.66, "ωB97M-V": -0.84}, {"member": "SiCl₄", "note": "F* + SiCl₄ → Cl* + SiFCl₃.", "r²SCAN+rVV10": -0.86, "HSE06-D3(BJ)": -0.88, "rev-vdW-DF2": -0.83, "RPBE": -0.68, "ωB97M-V": -0.85}, {"member": "SiHCl(CH₃)₂", "note": "F* + SiHCl(CH₃)₂ → Cl* + SiHF(CH₃)₂.", "r²SCAN+rVV10": -0.71, "HSE06-D3(BJ)": -0.74, "rev-vdW-DF2": -0.71, "RPBE": -0.55, "ωB97M-V": -0.71}], "agreement": {"margin": 0.03, "all methods but RPBE": {"on_each_member's_sign": {"agree": 5, "disagree": 0}, "on_each_pair's_order": {"agree": 8, "disagree": 0, "too_close_to_tell": 2}}, "all methods": {"on_each_member's_sign": {"agree": 5, "disagree": 0}, "on_each_pair's_order": {"agree": 8, "disagree": 0, "too_close_to_tell": 2}}, "HSE06-D3(BJ) against r²SCAN+rVV10": {"on_each_member's_sign": {"agree": 5, "disagree": 0}, "on_each_pair's_order": {"agree": 8, "disagree": 0, "too_close_to_tell": 2}, "mean_difference": -0.024, "mean_absolute_difference_as_percent_of_the_mean_size": 3.1, "mean_absolute_difference_in_changes_between_members_as_percent_of_their_mean_size": 7.0}, "rev-vdW-DF2 against r²SCAN+rVV10": {"on_each_member's_sign": {"agree": 5, "disagree": 0}, "on_each_pair's_order": {"agree": 8, "disagree": 0, "too_close_to_tell": 2}, "mean_difference": 0.016, "mean_absolute_difference_as_percent_of_the_mean_size": 2.0, "mean_absolute_difference_in_changes_between_members_as_percent_of_their_mean_size": 20.9}, "ωB97M-V against r²SCAN+rVV10": {"on_each_member's_sign": {"agree": 5, "disagree": 0}, "on_each_pair's_order": {"agree": 8, "disagree": 0, "too_close_to_tell": 2}, "mean_difference": 0.002, "mean_absolute_difference_as_percent_of_the_mean_size": 0.3, "mean_absolute_difference_in_changes_between_members_as_percent_of_their_mean_size": 4.7}, "RPBE against r²SCAN+rVV10": {"on_each_member's_sign": {"agree": 5, "disagree": 0}, "on_each_pair's_order": {"agree": 8, "disagree": 0, "too_close_to_tell": 2}, "mean_difference": 0.168, "mean_absolute_difference_as_percent_of_the_mean_size": 21.5, "mean_absolute_difference_in_changes_between_members_as_percent_of_their_mean_size": 18.6}}}]}